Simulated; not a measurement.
{"formula": "La4InCl5", "space_group": "C2/m", "property": "band gap", "method": {"name": "HSE06, without phonons or spin–orbit coupling", "program": "dft", "known_error": "In our tests HSE06 left no gap in two magnets that are measured to have one of about 1 eV or more."}, "notes": ["The calculation keeps the crystal's symmetry, so it could miss a gap that needs orbitals or charges to order, or atoms to pair.", "The remaining notes are on the crystal's structure and ground state.", "Without a U, r²SCAN+rVV10 can turn an insulating oxide or halide with moments into a metal.", "r²SCAN+rVV10 can give a metal moments that are too large, or that the real one lacks, and can choose the wrong order."], "caution": "The crystal's structure or ground state is in some doubt; see the notes after the results.", "values": {"band_gap_eV": 0.0}, "structure": {"cell": {"a": 18.283, "b": 4.003, "c": 8.919, "beta": 110.53}, "sites": [["La", "4i", 0.181, 0, 0.0661], ["La", "4i", 0.5306, 0, 0.283], ["In", "2a", 0, 0, 0], ["Cl", "2c", 0, 0, 0.5], ["Cl", "4i", 0.3564, 0, 0.2049], ["Cl", "4i", 0.3065, 0, 0.6799]], "relaxed_in": "r²SCAN+rVV10", "starting_structure": "a guess, made by putting other elements into a known structure and scaling its cell"}, "ground_state": {"method": "r²SCAN+rVV10", "program": "dft", "energy_above_hull_meV_per_atom": 102, "band_gap_eV": 0.0, "magnetic_order": "antiferromagnetic"}, "notes_on_the_results": {"notes": ["The valence and conduction bands overlap, by at least 0.10 eV.", "The remaining notes are on the crystal's structure and ground state.", "The crystal's relaxation moved far from the starting structure."]}, "run_times": {"this_property": ["HSE06 single point with band energies (10 atoms, 60 k-points, bands at 7 k-points, spin-polarised): 2.4 min on 16 vCPUs (Intel Xeon)."]}}